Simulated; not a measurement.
{"formula": "Li2MoO4", "space_group": "R-3", "property": "the electronic and static permittivities, Born charges and optical vibrations at Γ", "method": {"name": "the dielectric response, starting from the crystal as relaxed in HSE06", "program": "our DFT code", "run_in": "HSE06", "as_run": ["Our DFT code calculated the response to a field and the vibrations at Γ by perturbation theory in HSE06, for the relaxed crystal. The force constants come from a coarser k-mesh than usual, and are corrected by the change that r²SCAN shows between the two."], "by_quantity": ["birefringence: HSE06, of the electrons alone, at long wavelengths; in size", "refractive index: HSE06, of the electrons alone, at long wavelengths"], "in_general": "Perturbation theory gives the electronic permittivity and, except in most magnets, the Born charges. Where it can't take the ground state's functional, another stands in. Harmonic vibrations give the ions' part. Against measurements, r²SCAN's electronic permittivity was typically 5% off (HSE06's 2%), at worst 31% high or 66% low, and the top frequency 3%. Across 120 crystals, r²SCAN's static permittivity was typically 4% off below 20, and 21% above. Our DFT code gives the electrons' response and force constants. A repeat uses VASP. Our own scripts take slopes where runs give only forces or Berry phases, impose symmetry and sum rules, find the modes, and apply Gonze and Lee's formulas."}, "notes": ["Our DFT code calculated the response to a field and the vibrations at Γ by perturbation theory in HSE06, for the relaxed crystal. The force constants come from a coarser k-mesh than usual, and are corrected by the change that r²SCAN shows between the two."], "values": {"electronic_permittivity": 2.66, "static_permittivity": 5.4, "refractive_index": 1.632, "birefringence": 0.007, "lowest_optical_vibration_at_Γ_in_cm⁻¹": 60, "highest_vibration_at_Γ_without_the_longitudinal_shift_in_cm⁻¹": 955, "highest_vibration_at_Γ_with_the_longitudinal_shift_in_cm⁻¹": 960}, "structure": {"cell": {"a": 14.364, "c": 9.572}, "sites": [["Li", "18f", 0.0175, 0.2108, 0.4141], ["Li", "18f", 0.0204, 0.2127, 0.0851], ["Mo", "18f", 0.0169, 0.2129, 0.7497], ["O", "18f", 0.0014, 0.3263, 0.7485], ["O", "18f", 0.0846, 0.2112, 0.5976], ["O", "18f", 0.0858, 0.2125, 0.9015], ["O", "18f", 0.0982, 0.2099, 0.2496]], "relaxed_in": "HSE06", "starting_structure": "a measured one from the Crystallography Open Database"}, "notes_on_the_results": {"notes": ["Electronic permittivity ε∞, with the ions held: 2.66 in the plane of a and b and 2.68 along c, with a mean of 2.66. Well below the gap and above the vibrations, the mean gives a refractive index of 1.632, and the birefringence is 0.007, with the higher index for a field along c.", "Born charges in e, as means over directions, with their range over an element's sites: Li +1.17 to +1.18, Mo +3.83, O −1.56 to −1.52.", "Static permittivity, with the ions free and the cell held: 5.23 in the plane of a and b and 5.59 along c, with a mean of 5.35. Of the 2.69 that the ions add to the mean, 0.56 comes from the vibration at 416 cm⁻¹ (kinetic energy 59% Li and 40% O) and 0.38 from that at 848 cm⁻¹ (79% O and 20% Mo). The lowest vibration that adds 0.1 or more is at 314 cm⁻¹ (69% O and 23% Li), and adds 0.16. The polar vibrations' mean frequency, weighted by what each adds and taken over inverse squares, is 410 cm⁻¹. That leaves out those under 188 cm⁻¹, which together add only 0.10.", "Optical vibrations at Γ, without the longitudinal shift, run from 60 to 955 cm⁻¹, and number 123. The lowest one's kinetic energy is 50% Mo and 45% O, and the highest one's 98% O. With the field that a long polar wave brings, the highest frequency in any direction is 960 cm⁻¹, and that vibration's kinetic energy is 82% O and 16% Mo."]}, "run_times": {"this_calculation": ["Our DFT code, HSE06 DFPT Γ-point phonons with their ground state (42 atoms, 2×2×2 k-mesh): 8.4 min on 32 vCPUs (Intel Xeon).", "Our DFT code, r²SCAN DFPT Γ-point phonons with their ground state, 2 runs (42 atoms): 69 s (3×3×3 k-mesh) and 86 s (2×2×2 k-mesh) on 16 vCPUs.", "Our DFT code, HSE06 single point (42 atoms, 4 k-points): 16 s on 16 vCPUs (AMD EPYC).", "Our DFT code, HSE06 DFPT permittivity and Born charges with their ground state (42 atoms, 4 k-points): 4.8 min on 16 vCPUs (AMD EPYC).", "Together these used 6.6 vCPU-hours."]}}